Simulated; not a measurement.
{"series": "Core levels after adsorption of GaMe3 on Si(100)", "what_changes": "how the surface is ended", "about": "These values are gathered from the members' own records, and the series may have further members that aren't given here. A pair of members is compared in the methods that have both. The methods disagree on it if two put it in opposite orders, each by more than any stated margin, and it's otherwise too close to tell if one is within that margin. Signs are counted likewise. A percentage is null where the mean size is within the margin. Agreement between methods doesn't show that they're right.", "quantities": [{"quantity": "Ga 2p3/2 binding energy from the clean face's vacuum level, in eV", "methods_and_checks": ["Plane-wave PAW DFT in VASP 6.6.1, as the difference of total energies with and without a core hole, corrected on a surface for the hole's periodic images. Each functional takes the same structure, which r²SCAN+rVV10 in our DFT code relaxed, mostly from a learned potential's proposal. Each element's binding energies are tied to one measured line, so the functionals' agreement on their size shows little, and it's their changes between members that test them. The runs have a frozen core, and on our test molecules r²SCAN's 2p shifts of Al, Si, P and S were on average 6 to 7% larger than all-electron PySCF's, by up to 0.6 eV, and some metals' were off by as large a share or more. A small shift whose initial- and final-state parts nearly cancel can be off by a larger one. A member with unlike atoms of an element gives the sort that its note names. Unless the quantity names an element, that atom can be of another element from one member to the next, as the one that binds comes first. Outside metals each face has its own zero, its vacuum level, so a change of binding energy between faces includes that of their potentials, and spectra wouldn't show it as it stands. Members can differ in their site and coverage, and their own records have the known errors."], "members": [{"member": "bare Si(100), with buckled dimers (p(2×2))", "note": "2p3/2 of Ga in GaMe3, bonded to 3 C, and to Si of the surface; its sort is unchecked against measurements", "r²SCAN": 1120.14, "HSE06": 1120.09, "PBEsol": 1120.1}, {"member": "Si(100)-(2×1), with one NH₂ and one H on each dimer, and every NH₂ on the same side of the row", "note": "2p3/2 of Ga in GaMe3, bonded to 3 C, and to N of the surface; its sort is unchecked against measurements", "r²SCAN": 1120.22, "HSE06": 1120.23, "PBEsol": 1120.1}, {"member": "Si(100)-(2×1), with one OH and one H on each dimer, and every OH on the same side of the row", "note": "2p3/2 of Ga in GaMe3, bonded to 3 C, and to O of the surface; its sort is unchecked against measurements", "r²SCAN": 1120.89, "HSE06": 1120.89, "PBEsol": 1120.75}], "agreement": {"margin": 0.1, "all methods": {"on_each_member's_sign": {"agree": 3, "disagree": 0}, "on_each_pair's_order": {"agree": 2, "disagree": 0, "too_close_to_tell": 1}}, "HSE06 against r²SCAN": {"on_each_member's_sign": {"agree": 3, "disagree": 0}, "on_each_pair's_order": {"agree": 2, "disagree": 0, "too_close_to_tell": 1}, "mean_difference": -0.0133, "mean_absolute_difference_as_percent_of_the_mean_size": 0.0, "mean_absolute_difference_in_changes_between_members_as_percent_of_their_mean_size": 8.0}, "PBEsol against r²SCAN": {"on_each_member's_sign": {"agree": 3, "disagree": 0}, "on_each_pair's_order": {"agree": 2, "disagree": 0, "too_close_to_tell": 1}, "mean_difference": -0.1, "mean_absolute_difference_as_percent_of_the_mean_size": 0.0, "mean_absolute_difference_in_changes_between_members_as_percent_of_their_mean_size": 13.3}}}, {"quantity": "shift from free GaMe3's Ga bonded to 3 C, in eV", "methods_and_checks": ["Plane-wave PAW DFT in VASP 6.6.1, as the difference of total energies with and without a core hole, corrected on a surface for the hole's periodic images. Each functional takes the same structure, which r²SCAN+rVV10 in our DFT code relaxed, mostly from a learned potential's proposal. Each element's binding energies are tied to one measured line, so the functionals' agreement on their size shows little, and it's their changes between members that test them. The runs have a frozen core, and on our test molecules r²SCAN's 2p shifts of Al, Si, P and S were on average 6 to 7% larger than all-electron PySCF's, by up to 0.6 eV, and some metals' were off by as large a share or more. A small shift whose initial- and final-state parts nearly cancel can be off by a larger one. A member with unlike atoms of an element gives the sort that its note names. Unless the quantity names an element, that atom can be of another element from one member to the next, as the one that binds comes first. Outside metals each face has its own zero, its vacuum level, so a change of binding energy between faces includes that of their potentials, and spectra wouldn't show it as it stands. Members can differ in their site and coverage, and their own records have the known errors."], "members": [{"member": "bare Si(100), with buckled dimers (p(2×2))", "note": "2p3/2 of Ga in GaMe3, bonded to 3 C, and to Si of the surface; counted from free GaMe3's Ga bonded to 3 C; its sort is unchecked against measurements", "r²SCAN": -3.02, "HSE06": -3.07, "PBEsol": -2.98}, {"member": "Si(100)-(2×1), with one NH₂ and one H on each dimer, and every NH₂ on the same side of the row", "note": "2p3/2 of Ga in GaMe3, bonded to 3 C, and to N of the surface; counted from free GaMe3's Ga bonded to 3 C; its sort is unchecked against measurements", "r²SCAN": -2.94, "HSE06": -2.93, "PBEsol": -2.98}, {"member": "Si(100)-(2×1), with one OH and one H on each dimer, and every OH on the same side of the row", "note": "2p3/2 of Ga in GaMe3, bonded to 3 C, and to O of the surface; counted from free GaMe3's Ga bonded to 3 C; its sort is unchecked against measurements", "r²SCAN": -2.27, "HSE06": -2.27, "PBEsol": -2.32}], "agreement": {"margin": 0.1, "all methods": {"on_each_member's_sign": {"agree": 3, "disagree": 0}, "on_each_pair's_order": {"agree": 2, "disagree": 0, "too_close_to_tell": 1}}, "HSE06 against r²SCAN": {"on_each_member's_sign": {"agree": 3, "disagree": 0}, "on_each_pair's_order": {"agree": 2, "disagree": 0, "too_close_to_tell": 1}, "mean_difference": -0.0133, "mean_absolute_difference_as_percent_of_the_mean_size": 0.7, "mean_absolute_difference_in_changes_between_members_as_percent_of_their_mean_size": 8.0}, "PBEsol against r²SCAN": {"on_each_member's_sign": {"agree": 3, "disagree": 0}, "on_each_pair's_order": {"agree": 2, "disagree": 0, "too_close_to_tell": 1}, "mean_difference": -0.0167, "mean_absolute_difference_as_percent_of_the_mean_size": 1.6, "mean_absolute_difference_in_changes_between_members_as_percent_of_their_mean_size": 12.0}}}, {"quantity": "C 1s binding energy from the clean face's vacuum level, in eV", "methods_and_checks": ["Plane-wave PAW DFT in VASP 6.6.1, as the difference of total energies with and without a core hole, corrected on a surface for the hole's periodic images. Each functional takes the same structure, which r²SCAN+rVV10 in our DFT code relaxed, mostly from a learned potential's proposal. Each element's binding energies are tied to one measured line, so the functionals' agreement on their size shows little, and it's their changes between members that test them. The runs have a frozen core, and on our test molecules r²SCAN's 2p shifts of Al, Si, P and S were on average 6 to 7% larger than all-electron PySCF's, by up to 0.6 eV, and some metals' were off by as large a share or more. A small shift whose initial- and final-state parts nearly cancel can be off by a larger one. A member with unlike atoms of an element gives the sort that its note names. Unless the quantity names an element, that atom can be of another element from one member to the next, as the one that binds comes first. Outside metals each face has its own zero, its vacuum level, so a change of binding energy between faces includes that of their potentials, and spectra wouldn't show it as it stands. Members can differ in their site and coverage, and their own records have the known errors."], "members": [{"member": "bare Si(100), with buckled dimers (p(2×2))", "note": "1s of C in GaMe3, bonded to 3 H and Ga; its sort is unchecked against measurements", "r²SCAN": 287.33, "HSE06": 287.3, "PBEsol": 287.44}, {"member": "Si(100)-(2×1), with one NH₂ and one H on each dimer, and every NH₂ on the same side of the row", "note": "1s of C in GaMe3, bonded to 3 H and Ga; its sort is unchecked against measurements", "r²SCAN": 287.38, "HSE06": 287.41, "PBEsol": 287.45}, {"member": "Si(100)-(2×1), with one OH and one H on each dimer, and every OH on the same side of the row", "note": "1s of C in GaMe3, bonded to 3 H and Ga; its sort is unchecked against measurements", "r²SCAN": 287.61, "HSE06": 287.63, "PBEsol": 287.66}], "agreement": {"margin": 0.1, "all methods": {"on_each_member's_sign": {"agree": 3, "disagree": 0}, "on_each_pair's_order": {"agree": 2, "disagree": 0, "too_close_to_tell": 1}}, "HSE06 against r²SCAN": {"on_each_member's_sign": {"agree": 3, "disagree": 0}, "on_each_pair's_order": {"agree": 2, "disagree": 0, "too_close_to_tell": 1}, "mean_difference": 0.00667, "mean_absolute_difference_as_percent_of_the_mean_size": 0.0, "mean_absolute_difference_in_changes_between_members_as_percent_of_their_mean_size": 21.4}, "PBEsol against r²SCAN": {"on_each_member's_sign": {"agree": 3, "disagree": 0}, "on_each_pair's_order": {"agree": 2, "disagree": 0, "too_close_to_tell": 1}, "mean_difference": 0.0767, "mean_absolute_difference_as_percent_of_the_mean_size": 0.0, "mean_absolute_difference_in_changes_between_members_as_percent_of_their_mean_size": 21.4}}}, {"quantity": "shift from free GaMe3's C bonded to 3 H and Ga, in eV", "methods_and_checks": ["Plane-wave PAW DFT in VASP 6.6.1, as the difference of total energies with and without a core hole, corrected on a surface for the hole's periodic images. Each functional takes the same structure, which r²SCAN+rVV10 in our DFT code relaxed, mostly from a learned potential's proposal. Each element's binding energies are tied to one measured line, so the functionals' agreement on their size shows little, and it's their changes between members that test them. The runs have a frozen core, and on our test molecules r²SCAN's 2p shifts of Al, Si, P and S were on average 6 to 7% larger than all-electron PySCF's, by up to 0.6 eV, and some metals' were off by as large a share or more. A small shift whose initial- and final-state parts nearly cancel can be off by a larger one. A member with unlike atoms of an element gives the sort that its note names. Unless the quantity names an element, that atom can be of another element from one member to the next, as the one that binds comes first. Outside metals each face has its own zero, its vacuum level, so a change of binding energy between faces includes that of their potentials, and spectra wouldn't show it as it stands. Members can differ in their site and coverage, and their own records have the known errors."], "members": [{"member": "bare Si(100), with buckled dimers (p(2×2))", "note": "1s of C in GaMe3, bonded to 3 H and Ga; counted from free GaMe3's C bonded to 3 H and Ga; its sort is unchecked against measurements", "r²SCAN": -2.24, "HSE06": -2.3, "PBEsol": -2.23}, {"member": "Si(100)-(2×1), with one NH₂ and one H on each dimer, and every NH₂ on the same side of the row", "note": "1s of C in GaMe3, bonded to 3 H and Ga; counted from free GaMe3's C bonded to 3 H and Ga; its sort is unchecked against measurements", "r²SCAN": -2.2, "HSE06": -2.18, "PBEsol": -2.23}, {"member": "Si(100)-(2×1), with one OH and one H on each dimer, and every OH on the same side of the row", "note": "1s of C in GaMe3, bonded to 3 H and Ga; counted from free GaMe3's C bonded to 3 H and Ga; its sort is unchecked against measurements", "r²SCAN": -1.97, "HSE06": -1.96, "PBEsol": -2.02}], "agreement": {"margin": 0.1, "all methods": {"on_each_member's_sign": {"agree": 3, "disagree": 0}, "on_each_pair's_order": {"agree": 2, "disagree": 0, "too_close_to_tell": 1}}, "HSE06 against r²SCAN": {"on_each_member's_sign": {"agree": 3, "disagree": 0}, "on_each_pair's_order": {"agree": 2, "disagree": 0, "too_close_to_tell": 1}, "mean_difference": -0.01, "mean_absolute_difference_as_percent_of_the_mean_size": 1.4, "mean_absolute_difference_in_changes_between_members_as_percent_of_their_mean_size": 29.6}, "PBEsol against r²SCAN": {"on_each_member's_sign": {"agree": 3, "disagree": 0}, "on_each_pair's_order": {"agree": 2, "disagree": 0, "too_close_to_tell": 1}, "mean_difference": -0.0233, "mean_absolute_difference_as_percent_of_the_mean_size": 1.4, "mean_absolute_difference_in_changes_between_members_as_percent_of_their_mean_size": 22.2}}}]}